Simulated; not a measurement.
{"formula": "CH6Cl3HgN", "space_group": "P3_2", "property": "electric field gradients and quadrupole couplings", "method": {"name": "r²SCAN+rVV10", "program": "dft", "known_error": "These runs use's own PAW data, which differ from the ground state's."}, "notes": ["The gradients are for atoms at rest. Vzz is the tensor's principal value of largest size. A coupling is the size of eQVzz/h, for the isotope's tabulated quadrupole moment Q (Stone, IAEA, INDC(NDS)-0833, 2021). A site's number counts its element's sites in the structure's order.", "Spin–orbit coupling is left out, which can move the gradients at and beside Hg. In our tests it moved some heavy elements' by next to nothing, and Bi's in Bi₂Se₃ by over half.", "We haven't compared a gradient at Hg with measurement, so the known error doesn't cover it.", "Our tests had no ²H, and no ¹⁴N in a molecule. Where water or a CH₃, NH₃ or NH₄ group turns, a measured coupling is an average, and can be far smaller.", "The remaining notes are on the crystal's structure and ground state.", "The gap in r²SCAN+rVV10 is typically 20 to 30% too narrow, by our tests."], "structure": {"cell": {"a": 7.714, "c": 9.664}, "sites": [["N", "3a", 0.0167, 0.4004, 0], ["H", "3a", 0.0408, 0.5336, 0.0423], ["H", "3a", 0.1248, 0.3053, 0.1656], ["H", "3a", 0.1354, 0.4292, 0.9375], ["H", "3a", 0.1622, 0.0522, 0.3903], ["H", "3a", 0.3651, 0.1334, 0.5094], ["H", "3a", 0.4549, 0.1056, 0.2693], ["Hg", "3a", 0.3353, 0.0111, 0.9039], ["C", "3a", 0.2641, 0.0135, 0.4409], ["Cl", "3a", 0.0331, 0.8057, 0.1007], ["Cl", "3a", 0.2417, 0.7355, 0.753], ["Cl", "3a", 0.5324, 0.2813, 0.059]], "relaxed_in": "r²SCAN+rVV10", "starting_structure": "a calculated one from the Open Quantum Materials Database"}, "values": {"sites": {"N": {"Vzz_1e21_V_per_m2": 1.59, "asymmetry": 0.29, "isotope": "14N", "quadrupole_coupling_size_MHz": 0.788, "highest_NQR_line_MHz": 0.648}, "H1": {"Vzz_1e21_V_per_m2": 2.65, "asymmetry": 0.03, "isotope": "2H", "quadrupole_coupling_size_MHz": 0.183, "highest_NQR_line_MHz": 0.139}, "H2": {"Vzz_1e21_V_per_m2": 2.65, "asymmetry": 0.09, "isotope": "2H", "quadrupole_coupling_size_MHz": 0.183, "highest_NQR_line_MHz": 0.141}, "H3": {"Vzz_1e21_V_per_m2": 2.96, "asymmetry": 0.03, "isotope": "2H", "quadrupole_coupling_size_MHz": 0.204, "highest_NQR_line_MHz": 0.155}, "H4": {"Vzz_1e21_V_per_m2": 2.64, "asymmetry": 0.09, "isotope": "2H", "quadrupole_coupling_size_MHz": 0.182, "highest_NQR_line_MHz": 0.141}, "H5": {"Vzz_1e21_V_per_m2": 2.66, "asymmetry": 0.08, "isotope": "2H", "quadrupole_coupling_size_MHz": 0.184, "highest_NQR_line_MHz": 0.142}, "H6": {"Vzz_1e21_V_per_m2": 2.86, "asymmetry": 0.03, "isotope": "2H", "quadrupole_coupling_size_MHz": 0.197, "highest_NQR_line_MHz": 0.15}, "Hg": {"Vzz_1e21_V_per_m2": -39.5, "asymmetry": 0.13, "Vzz_axis": "towards a neighbouring Cl", "isotope": "201Hg", "quadrupole_coupling_size_MHz": 369, "highest_NQR_line_MHz": 185}, "C": {"Vzz_1e21_V_per_m2": 4.3, "asymmetry": 0.01}, "Cl1": {"Vzz_1e21_V_per_m2": 10.1, "asymmetry": 0.18, "isotope": "35Cl", "quadrupole_coupling_size_MHz": 19.9, "highest_NQR_line_MHz": 10.0}, "Cl2": {"Vzz_1e21_V_per_m2": 21.5, "asymmetry": 0.03, "isotope": "35Cl", "quadrupole_coupling_size_MHz": 42.5, "highest_NQR_line_MHz": 21.3}, "Cl3": {"Vzz_1e21_V_per_m2": 19.7, "asymmetry": 0.07, "isotope": "35Cl", "quadrupole_coupling_size_MHz": 38.9, "highest_NQR_line_MHz": 19.5}}}, "ground_state": {"method": "r²SCAN+rVV10", "program": "dft", "energy_above_hull_meV_per_atom": 37, "magnetic_order": "none"}, "notes_on_the_results": {"notes": ["Among the atoms of Hg, Vzz lies along 3 different directions."]}, "run_times": {"this_property": ["r²SCAN+rVV10 single point with electric field gradients (36 atoms, 81 k-points): 3.4 min on 4 vCPUs (Intel Xeon)."]}}